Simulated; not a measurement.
{"formula": "C10H8N2O", "space_group": "P-1", "property": "electric field gradients and quadrupole couplings", "method": {"name": "r²SCAN+rVV10", "program": "dft", "known_error": "In our tests on 74 crystals, 83 quadrupole couplings of various elements lay typically 10% from the measured ones, and within 25% four times in five, though small ones can be far off."}, "notes": ["The gradients are for atoms at rest. Vzz is the tensor's principal value of largest size. A coupling is the size of eQVzz/h, for the isotope's tabulated quadrupole moment Q (Stone, IAEA, INDC(NDS)-0833, 2021). A site's number counts its element's sites in the structure's order.", "Our tests had no ²H, and no ¹⁴N in a molecule. Where water or a CH₃, NH₃ or NH₄ group turns, a measured coupling is an average, and can be far smaller.", "The remaining notes are on the crystal's structure and ground state.", "In a crystal of molecules, the gap in r²SCAN+rVV10 was typically 35 to 45% narrower than by G₀W₀ in our tests."], "structure": {"cell": {"a": 6.938, "b": 7.748, "c": 8.792, "alpha": 72.72, "beta": 74.33, "gamma": 68.39}, "sites": [["C", "2i", 0.1315, 0.3765, 0.1852], ["C", "2i", 0.1807, 0.1916, 0.1443], ["C", "2i", 0.2223, 0.16, -0.0067], ["C", "2i", 0.2292, 0.8666, 0.2619], ["C", "2i", 0.234, 0.7292, 0.4192], ["C", "2i", 0.2655, 0.9742, 0.9714], ["C", "2i", 0.2703, 0.8273, 0.114], ["C", "2i", 0.2999, 0.0826, 0.676], ["C", "2i", 0.3041, 0.9363, 0.8171], ["C", "2i", 0.3405, 0.7506, 0.8021], ["H", "2i", 0.0349, 0.5749, 0.7592], ["H", "2i", 0.087, 0.7764, 0.5024], ["H", "2i", 0.1627, 0.4809, 0.0755], ["H", "2i", 0.2246, 0.3617, 0.2732], ["H", "2i", 0.2261, 0.2786, 0.8907], ["H", "2i", 0.2563, 0.5877, 0.4059], ["H", "2i", 0.314, 0.6801, 0.1078], ["H", "2i", 0.3638, 0.7227, 0.4712], ["O", "2i", 0.1796, 0.048, 0.2772], ["N", "2i", 0.2945, 0.2067, 0.5622], ["N", "2i", 0.3681, 0.5952, 0.7963]], "relaxed_in": "r²SCAN+rVV10", "starting_structure": "a measured one from the Crystallography Open Database"}, "values": {"sites": {"C1": {"Vzz_1e21_V_per_m2": 1.26, "asymmetry": 0.25}, "C2": {"Vzz_1e21_V_per_m2": -4.37, "asymmetry": 0.02}, "C3": {"Vzz_1e21_V_per_m2": 1.65, "asymmetry": 0.37}, "C4": {"Vzz_1e21_V_per_m2": -4.54, "asymmetry": 0.0}, "C5": {"Vzz_1e21_V_per_m2": 1.31, "asymmetry": 0.28}, "C6": {"Vzz_1e21_V_per_m2": 3.86, "asymmetry": 0.17}, "C7": {"Vzz_1e21_V_per_m2": 1.7, "asymmetry": 0.41}, "C8": {"Vzz_1e21_V_per_m2": -3.36, "asymmetry": 0.03}, "C9": {"Vzz_1e21_V_per_m2": -2.5, "asymmetry": 0.64}, "C10": {"Vzz_1e21_V_per_m2": -3.48, "asymmetry": 0.04}, "H1": {"Vzz_1e21_V_per_m2": 2.7, "asymmetry": 0.04, "isotope": "2H", "quadrupole_coupling_size_MHz": 0.187, "highest_NQR_line_MHz": 0.142}, "H2": {"Vzz_1e21_V_per_m2": 2.78, "asymmetry": 0.05, "isotope": "2H", "quadrupole_coupling_size_MHz": 0.192, "highest_NQR_line_MHz": 0.146}, "H3": {"Vzz_1e21_V_per_m2": 2.78, "asymmetry": 0.05, "isotope": "2H", "quadrupole_coupling_size_MHz": 0.192, "highest_NQR_line_MHz": 0.146}, "H4": {"Vzz_1e21_V_per_m2": 2.69, "asymmetry": 0.05, "isotope": "2H", "quadrupole_coupling_size_MHz": 0.186, "highest_NQR_line_MHz": 0.142}, "H5": {"Vzz_1e21_V_per_m2": 2.83, "asymmetry": 0.09, "isotope": "2H", "quadrupole_coupling_size_MHz": 0.196, "highest_NQR_line_MHz": 0.151}, "H6": {"Vzz_1e21_V_per_m2": 2.8, "asymmetry": 0.05, "isotope": "2H", "quadrupole_coupling_size_MHz": 0.193, "highest_NQR_line_MHz": 0.147}, "H7": {"Vzz_1e21_V_per_m2": 2.87, "asymmetry": 0.1, "isotope": "2H", "quadrupole_coupling_size_MHz": 0.198, "highest_NQR_line_MHz": 0.153}, "H8": {"Vzz_1e21_V_per_m2": 2.69, "asymmetry": 0.03, "isotope": "2H", "quadrupole_coupling_size_MHz": 0.186, "highest_NQR_line_MHz": 0.141}, "O": {"Vzz_1e21_V_per_m2": 14.4, "asymmetry": 0.09, "isotope": "17O", "quadrupole_coupling_size_MHz": 8.9, "highest_NQR_line_MHz": 2.67}, "N1": {"Vzz_1e21_V_per_m2": -7.49, "asymmetry": 0.52, "Vzz_axis": "towards a neighbouring C", "isotope": "14N", "quadrupole_coupling_size_MHz": 3.7, "highest_NQR_line_MHz": 3.25}, "N2": {"Vzz_1e21_V_per_m2": -7.27, "asymmetry": 0.55, "Vzz_axis": "towards a neighbouring C", "isotope": "14N", "quadrupole_coupling_size_MHz": 3.59, "highest_NQR_line_MHz": 3.19}}}, "ground_state": {"method": "r²SCAN+rVV10", "program": "dft", "energy_above_hull_meV_per_atom": 287, "magnetic_order": "none"}, "notes_on_the_results": {"notes": ["By Löwdin's projections, N1's p orbital along the axis of Vzz holds 1.49 electrons, and the two across it 1.12 each on average; N2's p orbital along the axis of Vzz holds 1.48 electrons, and the two across it 1.14 each on average. These counts move charge from anions to cations, so they compare only between sites with like neighbours, and to about 0.03 electron. In our tests such counts followed large changes of a gradient, but not always those of about 10%.", "The remaining notes are on the crystal's structure and ground state.", "Its volume ends 8% smaller than in the measured structure from which it began. The calculation leaves out thermal and zero-point expansion."]}, "run_times": {"this_property": ["r²SCAN+rVV10 single point with electric field gradients (42 atoms, 100 k-points): 15 s on 16 vCPUs (AMD EPYC).", "r²SCAN+rVV10 single point (42 atoms, 100 k-points): 24 s on 16 vCPUs (AMD EPYC).", "Together these used 10 vCPU-minutes."]}}